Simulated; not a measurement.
{"formula": "Pa2AgAl3", "space_group": "P6_3/mmc", "property": "magnetic ground state among collinear orders", "method": {"name": "r²SCAN", "program": "dft", "known_error": "On compounds of Ce, Yb and the actinides in our tests, it told rightly whether a magnet has a net moment or is an antiferromagnet in 29 of 41, and gave moments to 30 of 43 that have no magnetic order. Its competing phases and elements may have used any of our builds. Put on one zero, their energies agreed within 0.13 meV per atom in nine of ten, but about one magnetic run in fifty ended in another state."}, "notes": ["The moments are spins alone, and a site's is that within a sphere whose radius is about 0.4 of its atom's shortest bond.", "The values with spin–orbit coupling rest on a further run, with no atom moved and the spins started along c. All the others leave it out.", "Few compounds of Pa have been made, so a missing competing phase is likelier than usual.", "A partly filled 5f shell has several states in r²SCAN, and a calculation can end in one that is up to 0.1 eV per atom above the lowest, with another gap and another ranking of the magnetic orders. In our tests, r²SCAN's volumes for metals with moments on uranium, plutonium or americium ran from 6% too small to 15% too large.", "DFT can miss strong correlation in the 5f bands of protactinium, so the real states at the Fermi level may be quite different."], "caution": "Some of these results are doubtful; see the notes after them.", "structure": {"cell": {"a": 5.693, "c": 8.501}, "sites": [["Pa", "4f", "1/3", "2/3", 0.0913], ["Ag", "2a", 0, 0, 0], ["Al", "6h", 0.8269, 0.6538, 0.25]], "relaxed_in": "r²SCAN", "starting_structure": "a calculated one from the Open Quantum Materials Database"}, "values": {"magnetic_order": "antiferromagnetic", "kind_of_order_is_decided_in_this_method": true, "net_moment_μB_per_formula_unit": 0.0, "site_moments_μB": {"Pa": [0.46, -0.46]}, "with_spin_orbit": {"sizes_of_spin_moments_μB": {"Pa": 0.35}}, "without_it_on_the_same_k_points": {"sizes_of_spin_moments_μB": {"Pa": 0.46}}, "list_of_orders": [{"order": "the ground state's order (spins opposed in 1/3 of the Pa–Pa pairs at 3.64 Å)", "energy_meV_per_magnetic_atom": -7.6}, {"order": "parallel spins", "energy_meV_per_magnetic_atom": 0}, {"order": "spins opposed in 2/3 of the Pa–Pa pairs at 3.64 Å", "energy_meV_per_magnetic_atom": 0.9}, {"order": "no moments", "energy_meV_per_magnetic_atom": 11.2}]}, "ground_state": {"method": "r²SCAN", "program": "dft", "energy_above_hull_meV_per_atom": 0}, "notes_on_the_results": {"notes": ["By their coarse meshes of k-points, the list's energies can be several meV off.", "The moments on protactinium are the spins alone, without the orbital moment, which opposes the spin and is usually as large or larger. The real moments on protactinium, and their order, may be quite different, and in many such metals they vanish.", "Spins are parallel out to 2.70 Å, and opposed in 1/3 of the Pa–Pa pairs at 3.63 Å. The spins form (100) layers 1.6 to 3.3 Å apart, two up and two down. DFT often gives a metal weak moments that the real one lacks, so this one's may not be real.", "This is the lowest state found from ten collinear starts. The list's distances and energies, per Pa, are from rougher runs with fewer k-points, on the structure relaxed from parallel spins. With the two compared states relaxed and with the full k-points, this state lies 6.7 meV per Pa below parallel spins."]}}